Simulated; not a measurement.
{"formula": "Y3CuSiS7", "space_group": "P6_3", "property": "self-trapping of a carrier as a small polaron", "of": {"carrier": "electron"}, "method": {"name": "r²SCAN supercell at one k-point, searched from several distortions in PBEsol, with the carrier's self-interaction avoided by taking its energy from an orbital of the distorted, neutral cell and its forces from a run with a twentieth of it", "program": "VASP 6.6.1, with our DFT code for the permittivities", "known_error": "In 34 cases in oxides and halides, of which only three were free holes, it agreed with measurement on whether a carrier traps itself."}, "notes": ["A starting distortion around a single atom was calculated for Y, and for no other element.", "Only a few of the crystal's bonds and sites were distorted, so a trap elsewhere isn't ruled out.", "The remaining notes are on the crystal's structure and ground state.", "r²SCAN puts Cu's and Ag's filled d levels too high, so such a compound's gap is typically 0.6 to 1.1 eV too narrow, and can close."], "structure": {"cell": {"a": 9.887, "c": 5.704}, "sites": [["Y", "6c", 0.1291, 0.3574, 0], ["Cu", "2a", 0, 0, 0.4558], ["Si", "2b", "1/3", "2/3", 0.5892], ["S", "2b", "1/3", "2/3", 0.2209], ["S", "6c", 0.0941, 0.2565, 0.4713], ["S", "6c", 0.1072, 0.5835, 0.7375]], "relaxed_in": "r²SCAN", "starting_structure": "a calculated one from the Materials Project"}, "values": {"trapping_energy_eV": 0.0}, "ground_state": {"method": "r²SCAN", "program": "our DFT code", "energy_above_hull_meV_per_atom": 0, "magnetic_order": "none"}, "notes_on_the_results": {"notes": ["The supercell has 48 atoms, and its images lie 9.9 Å apart. In that cell, at one mean-value k-point, away from Γ, VASP relaxed two starting distortions with PBEsol, in which none bound the electron, and then the likeliest of them with r²SCAN. In r²SCAN, at that k-point, the undistorted cell's lowest empty orbital is 87% on Y and 10% on S, counting only what lies within spheres about the atoms, which would miss much of it if it is s-like.", "No self-trapped electron was found. From the likeliest starting structure it spread too far to count as localised in both functionals, even when the forces that it exerts on the atoms were artificially increased. So the trapping energy is given as 0. A large polaron, wider than the cell, isn't ruled out."]}, "run_times": {"this_property": ["Our DFT code, r²SCAN single point (24 atoms, 36 k-points): 24 s on 4 vCPUs (Intel Xeon).", "Our DFT code, r²SCAN DFPT Γ-point phonons, permittivity and Born charges with their ground state (24 atoms, 45 k-points, further k-points of its own for the field's response): 1.9 min on 16 vCPUs (AMD EPYC).", "pydefect, finite-size charge corrections: 3 s on 4 vCPUs (AMD EPYC)."]}}